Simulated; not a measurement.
{"formula": "NiSb2F8·6H2O", "space_group": "P2_1/c", "property": "effective masses", "method": {"name": "r²SCAN+U+rVV10 without spin–orbit coupling or phonons, as the bare bands' conductivity masses, averaged over each edge's carriers at 300 K", "program": "The DFT code and BoltzTraP2 26.3.1"}, "notes": ["A carrier's mass is the harmonic mean over directions.", "The distance to the next band is the least at one k-point, among the states within 0.1 eV of the edge.", "A density-of-states mass is that of one band with both spins which would hold as many carriers.", "The moments are held in their order, which a real crystal may have lost at 300 K. Another order, even of nearly the same energy, can halve or double a heavy mass.", "Values are capped at 50 mₑ. A heavier mass is only rough, and the interpolation's noise can make it far too light.", "These masses can depend strongly on the U, and with the same U two codes differed by a quarter in one of our tests. Real carriers in such a crystal may hop as small polarons, which are left out.", "Coordinates of k are in the reciprocal axes of the conventional cell.", "The remaining notes are on the crystal's structure and ground state.", "In our tests on five chlorides and bromides, the gap in r²SCAN with a U was up to 1.5 eV too narrow. We have tested no fluoride, whose gap may be several eV too narrow.", "r²SCAN+U+rVV10 can choose the wrong magnetic order, or give one to a crystal that really has none."], "caution": "Some of these results are doubtful; see the notes after them.", "structure": {"cell": {"a": 4.841, "b": 17.904, "c": 7.407, "beta": 117.7}, "sites": [["Ni", "2a", 0, 0, 0], ["Sb", "4e", 0.3426, 0.2131, 0.4583], ["O", "4e", 0.051, 0.0692, 0.795], ["O", "4e", 0.1468, 0.5865, 0.3845], ["O", "4e", 0.4505, 0.0218, 0.2276], ["H", "4e", 0.1514, 0.5878, 0.8075], ["H", "4e", 0.1877, 0.113, 0.8364], ["H", "4e", 0.2621, 0.6275, 0.4757], ["H", "4e", 0.2882, 0.5664, 0.3347], ["H", "4e", 0.4327, 0.0548, 0.3286], ["H", "4e", 0.4497, 0.0235, 0.6965], ["F", "4e", 0.2092, 0.7178, 0.8704], ["F", "4e", 0.4159, 0.1809, 0.229], ["F", "4e", 0.435, 0.1843, 0.8594], ["F", "4e", 0.4513, 0.0969, 0.5311]], "relaxed_in": "r²SCAN+U+rVV10 (U = 2.4 eV on Ni)", "starting_structure": "a calculated one from the Materials Project"}, "values": {"electron_mass_mₑ": 24, "electron_masses_by_direction_mₑ": {"at 19° from the normal to the bc plane": 11, "at 19° from c": 30, "along b": "over 50"}, "electron_density_of_states_mass_mₑ": 8.7, "effective_density_of_conduction_states_at_300_K_per_cm3": 6.4e+20, "conduction_bottom_at": "zone-boundary point k = (0.5, 0, 0)", "distance_to_the_next_conduction_band_of_its_spin_eV": 0.0, "distance_to_the_conduction_bottom_of_the_other_spin_eV": 0.34, "hole_mass_mₑ": 28, "hole_masses_by_direction_mₑ": {"along b": 15, "at 12° from [10−1]": 38, "at 14° from [101]": "over 50"}, "hole_density_of_states_mass_mₑ": 8.1, "effective_density_of_valence_states_at_300_K_per_cm3": 5.8e+20, "valence_top_at": "Γ", "distance_to_the_next_valence_band_of_its_spin_eV": 0.0, "distance_to_the_valence_top_of_the_other_spin_eV": 0.13}, "ground_state": {"method": "r²SCAN+U+rVV10", "program": "dft", "energy_above_hull_meV_per_atom": 0, "magnetic_order": "ferromagnetic", "kind_of_order_is_decided_in_this_method": false}, "notes_on_the_results": {"notes": ["Electrons, whose edge lies at the zone-boundary point k = (0.5, 0, 0): 11.3 mₑ at 19° from the normal to the bc plane, 30.1 at 19° from c and 1300 along b, with a harmonic mean of 24.5. Their density-of-states mass, that of one band with both spins which would hold as many carriers as all their valleys do, is 8.71 mₑ. Two bands of one spin meet at the edge, to within 5 meV. The other spin's edge lies about 0.34 eV higher.", "Holes, whose edge lies at Γ: 15.0 mₑ along b, 38.5 at 12° from [10−1] and 65 at 14° from [101], with a harmonic mean of 27.8. Their density-of-states mass, that of one band with both spins which would hold as many carriers as all their valleys do, is 8.11 mₑ. At the edge's own wavevector, the next band of its spin lies 0.07 eV lower. Among the states within 0.1 eV of the edge, that vertical distance falls to zero. The other spin's edge lies about 0.13 eV lower.", "The interpolation failed our checks on a uniform k-mesh of 96 points, so these masses are from one of 288, with any finer points near the band edges.", "The remaining notes are on the crystal's structure and ground state.", "The magnetic order is undecided, since the lowest states are too close to rank with confidence."], "on_the_method": {"known_error": "We have no test on magnets or on crystals of molecules or on bands as narrow as its electrons' and holes', whose masses depend strongly on the functional and the U, and whose real carriers often hop as small polarons."}}, "run_times": {"this_property": ["r²SCAN+U+rVV10 single point with band energies, 16 runs (58 atoms, 80 k-points, spin-polarised): from 47 s (bands at 39 k-points) to 6.3 min (bands at 253 k-points) on 16 vCPUs, summing to 52 min.", "BoltzTraP2, band interpolation and Boltzmann transport, 2 runs (58 atoms, 20 bands): 6 s (191 irreducible k-points) and 11 s (865 irreducible k-points) on 4 vCPUs (AMD EPYC).", "Together these used 14 vCPU-hours."]}}